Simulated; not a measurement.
{"material": "amorphous Si oxynitride with 16% N", "nominal_atomic_percent": {"N": 10.39, "O": 54.55, "Si": 35.06}, "how_its_cells_were_made": "The learned potential PET-MAD-S 1.6 cooled 6 melts of about 97 atoms (starting temperature 4200 to 4500 K) at 92 to 99 K/ps, with its pressure corrected to DFT's, to 45% of their starting temperature, and then to 300 K in a few ps. VASP, in r²SCAN+rVV10 without spin, then relaxed each glass's atoms and volume at 0 K. Springs kept the hot anions from pairing. So fast a quench leaves more disorder than a real glass has, and the composition may really crystallise or unmix.", "cell": "Number 4 of 6. One cell's values scatter about the glass's.", "atoms_in_the_cell": {"N": 10, "O": 53, "Si": 34}, "structure": {"method": "A learned potential's quench, last relaxed in r²SCAN+rVV10 by our DFT code.", "cubic_cell_side_angstrom": 11.291, "positions_angstrom": {"N": [[4.83, 3.39, 4.75], [1.41, 3.85, 0.41], [4.32, 10.9, 6.9], [4.27, 5.21, 0.48], [2.88, 1.51, 5.4], [5.28, 10.75, 4.71], [0.11, 0.88, 4.75], [0.9, 5.57, 7.81], [0.02, 5.94, 10.82], [2.77, 3.83, 2.46]], "O": [[4.42, 11.22, 2.38], [7.87, 2.2, 1.15], [2.0, 7.87, 3.56], [2.95, 7.95, 5.88], [7.93, 8.78, 11.2], [9.57, 5.85, 4.53], [9.86, 10.19, 10.08], [1.88, 6.52, 1.36], [6.26, 9.29, 2.52], [5.03, 2.44, 2.09], [2.88, 4.09, 6.49], [5.17, 0.61, 0.06], [0.63, 1.9, 2.28], [7.29, 10.18, 6.43], [1.16, 0.3, 7.11], [9.35, 8.66, 7.09], [2.99, 0.95, 8.88], [8.57, 4.38, 2.59], [10.81, 4.04, 9.42], [1.22, 10.12, 9.36], [10.83, 5.74, 2.24], [0.26, 10.84, 0.55], [4.99, 7.67, 4.07], [11.01, 8.19, 1.19], [9.9, 6.72, 8.84], [8.9, 10.94, 1.22], [8.0, 7.98, 4.96], [7.51, 7.97, 8.76], [4.12, 7.94, 1.72], [0.53, 9.28, 5.35], [11.21, 10.13, 2.99], [6.09, 6.85, 10.59], [7.02, 0.44, 2.87], [7.04, 5.38, 4.82], [2.83, 1.49, 0.98], [4.72, 5.92, 5.84], [2.0, 9.27, 1.42], [0.71, 2.86, 6.58], [6.37, 6.75, 1.8], [10.74, 3.57, 3.88], [9.44, 10.25, 4.96], [5.43, 8.46, 6.48], [9.81, 3.73, 0.48], [0.36, 1.02, 9.6], [7.55, 11.29, 10.4], [5.67, 0.62, 8.87], [5.06, 5.09, 3.14], [7.08, 4.64, 0.43], [5.7, 9.49, 10.08], [4.61, 2.33, 7.3], [8.31, 6.25, 6.88], [2.67, 10.26, 4.59], [9.44, 1.39, 3.07]], "Si": [[8.28, 3.78, 1.1], [2.78, 4.89, 1.02], [5.69, 10.05, 6.22], [4.49, 7.5, 5.6], [5.98, 11.1, 10.21], [1.21, 1.42, 5.93], [5.79, 10.72, 3.11], [0.43, 9.63, 1.57], [0.15, 6.64, 1.03], [10.98, 10.47, 4.56], [8.52, 9.27, 5.85], [2.58, 7.92, 2.05], [11.15, 4.21, 11.01], [4.37, 1.15, 1.33], [8.58, 10.26, 11.08], [4.38, 0.89, 8.0], [8.3, 0.92, 2.04], [5.49, 5.0, 4.72], [5.85, 5.78, 0.52], [1.4, 4.25, 7.07], [5.51, 7.86, 2.55], [0.03, 10.83, 10.26], [9.93, 4.88, 3.29], [6.77, 8.23, 10.18], [10.86, 1.97, 3.5], [8.22, 6.38, 5.28], [2.01, 8.82, 4.89], [11.09, 5.66, 9.07], [4.37, 3.6, 3.04], [1.85, 2.66, 1.57], [3.82, 2.85, 5.98], [3.73, 11.26, 5.3], [1.53, 0.3, 8.68], [8.77, 7.4, 7.94]]}}, "density": {"method": "The volume that VASP's r²SCAN+rVV10 gave after the learned potential's quench.", "known_error": "It was 4% from the measured density (root mean square) in 45 oxide glasses and dense films.", "caution": "Some of these results are doubtful; see the notes after them.", "g_per_cm3": 2.24, "notes_on_the_results": {"caution": ["In this cell, 8.3% of the volume lies over 2.2 Å from any atom, where another cell of this glass has 2%. Such holes can put the density, the conductivity and the dielectric constants far under a dense film's."]}}, "thermal_conductivity": {"method": "Calculated by the harmonic theory of Allen and Feldman, in r²SCAN+rVV10 without spin, by our plane-wave PAW DFT code. That relaxed the cell's atoms again at its volume, to 0.003 eV/Å, and found its force constants by perturbation theory, at 500 eV and Γ. They were interpolated to 4×4×4 wavevectors, with the long-ranged forces of the Born charges. A mode's diffusivity sums its couplings to the others by the heat flux, and we gave that sum's delta function a Gaussian's standard deviation of 1.6 meV, which is four spacings of the lower half of the modes. The modes have Bose–Einstein statistics, and the structure is frozen at every temperature. Anharmonicity, the long free paths of sound waves, any electrons' heat and a film's interfaces are left out.", "known_error": "It usually reads low, and it failed its check on films. For about 55 bulk oxide glasses at room temperature, it gave a median 0.8 of the measured value, and 0.65 to 1.1 for eight in ten. About a quarter of those were measured as diffusivities, which we multiplied by our own heat capacities. For 19 oxide and nitride films the median was 0.8 too, but that range was 0.5 to 1.6, and it predicted the changes between one laboratory's films no better than assuming none. In–Zn and In–Ga–Zn oxides read 0.45 to 0.75, and no oxide of Hf or Zr could be checked. Other temperatures are nearly unchecked, and the cold values can be much lower still, as Si₃N₄'s was at 100 K.", "at_300_k_w_per_m_k": 0.905, "along_x_y_and_z_at_300_k_w_per_m_k": [1.01, 0.915, 0.786], "by_temperature_w_per_m_k": {"100 K": 0.421, "150 K": 0.604, "200 K": 0.735, "250 K": 0.831, "300 K": 0.905, "400 K": 1.01, "500 K": 1.07, "600 K": 1.12}}, "dielectric_response": {"method": "Perturbation theory in r²SCAN+rVV10 by our DFT code, on a shifted 2×2×2 mesh, with the ions' part from the harmonic modes at Γ. One soft mode can dominate that part in a cell.", "known_error": "These weren't themselves checked against measurements. In 356 oxide cells both constants were a median 2% above those of a method in VASP, whose static constant erred by about 25% against measured oxides. That one was 1.6 to 1.8 times too high for five of nine films with much La or Zr, and only 0.4 to 0.6 of the four highest measured constants, those of Nb₂O₅, SrTa₂O₆, LaLuO₃ and a bismuth borate.", "electronic_dielectric_constant": 2.32, "static_dielectric_constant": 4.1, "mean_born_charges_e": {"N": -1.92, "O": -1.64, "Si": 3.12}}, "run_times": ["r²SCAN+rVV10 relaxation, perturbation theory with a field and Allen–Feldman sums in our DFT code (97 atoms): 447 s on 16 vCPUs (AMD EPYC)."]}